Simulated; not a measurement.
{"formula": "Sr2ScZrAs4", "space_group": "P2/m", "property": "plasma frequency and Fermi velocity", "method": {"name": "r²SCAN+rVV10", "program": "The DFT code and BoltzTraP2 26.3.1", "known_error": "In our tests on 28 metals, its plasma frequencies missed the measured ones by 13% in the median and were mostly too high, most of all in the magnets Fe and FeSn, at 1.7 and 2.6 times the measured."}, "notes": ["BoltzTraP2 interpolated the bands from 288 irreducible k-points. The sums over the Fermi surface are at 300 K, without spin–orbit coupling. The plasma frequency is Drude's, unscreened. All electrons are taken to have one mean free path λ, which isn't calculated. Correlations that make electrons heavier are left out."], "values": {"plasma_frequency_eV": 2.92, "rms_fermi_velocity_1e5_m_per_s": 5.07, "resistivity_times_mean_free_path_1e-16_ohm_m2": 31.1, "lowest_plasma_frequency_eV": 2.24, "highest_plasma_frequency_eV": 3.22, "resistivity_times_mean_free_path_along_best_axis_1e-16_ohm_m2": 25.4, "resistivity_times_mean_free_path_along_worst_axis_1e-16_ohm_m2": 52.6}, "structure": {"cell": {"a": 7.023, "b": 4.04, "c": 7.401, "beta": 108.3}, "sites": [["Sr", "1a", 0, 0, 0], ["Sr", "1e", 0.5, 0.5, 0], ["Sc", "1f", 0, 0.5, 0.5], ["Zr", "1g", 0.5, 0, 0.5], ["As", "2m", 0.2388, 0, 0.7104], ["As", "2n", 0.2645, 0.5, 0.2884]], "relaxed_in": "r²SCAN+rVV10", "starting_structure": "a calculated one from the Alexandria database"}, "ground_state": {"method": "r²SCAN+rVV10", "program": "dft", "energy_above_hull_meV_per_atom": 60, "magnetic_order": "none"}, "notes_on_the_results": {"notes": ["The plasma frequency is 3.22 eV along a, 3.20 along b and 2.24 normal to the ab plane, with a root mean square of 2.92. On their own k-mesh, these sums have 0.32 states per eV and atom at the Fermi level.", "The resistivity times λ is 25.4 × 10⁻¹⁶ Ω m² along b, 26.3 at 2° from a and 52.6 at 2° from the normal to the ab plane, with a harmonic mean of 31.1."]}, "run_times": {"this_property": ["r²SCAN+rVV10 single point with band energies, 3 runs (8 atoms, 240 k-points): from 7 s (bands at 288 k-points) to 27 s (bands at 320 k-points) on 16 vCPUs, summing to 45 s.", "BoltzTraP2, band interpolation and Boltzmann transport, 2 runs (8 atoms, 5 bands): 4 s (113 irreducible k-points) and 5 s (288 irreducible k-points) on 4 vCPUs (AMD EPYC).", "Together these used 13 vCPU-minutes."]}}